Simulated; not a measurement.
{"property": "core-level binding energies and their shifts (XPS)", "surface": "Si(111), with one Cl on each top Si atom", "species": "AlMe3 (trimethylaluminium), after a reaction on the surface. It is split into C2H6AlCl (with Cl from the slab, with no bond to the surface) and CH3 (bonded to the surface's Si). Within the adsorbate 1 Al–C bond opened. Within the slab 1 Si–Cl bond opened.", "structure_from": "r²SCAN+rVV10 in our DFT code relaxed it, after a search with a learned potential. That search was for the whole adsorbate and met this product on the way, so other products may lie lower, and the barrier to it wasn't calculated. In that functional it lies at -1.47 eV from the clean slab and the free adsorbate.", "series": ["Core levels of the products of the adsorption of the methylaluminium chlorides on Si(111), with one Cl on each top Si atom, changing the number of Cl", "Core levels of the products of the adsorption of compounds of Al on Si(111), with one Cl on each top Si atom, changing the ligands", "Core levels of the products of the adsorption of the compounds MMe3 on Si(111), with one Cl on each top Si atom, changing the central atom M", "Core levels of the products of the adsorption of AlMe3 on Si(111), changing how the surface is ended"], "slab": "The slab was cut from the bulk crystal, with 3 bilayers and an H-capped back. The lowest bilayer and its H are held. Here its cell has 54 Si, 18 H, 9 Cl, Al and 3 C in all, on 1.15 nm², which makes 0.87 of the added species per nm².", "definition": "A binding energy is the energy that takes one electron out of that atom's core shell, with the other electrons relaxed and the nuclei held, as in the main line of an X-ray photoelectron spectrum (XPS). It counts from the clean face's vacuum level, with the substrate's own lines held where they are on the clean face, as spectra are aligned in practice. A measured spectrum counts from the sample's Fermi level, and so lies several eV lower, so it's the distances between the lines here, the substrate's included, that compare with one. A shift is this line less the other, so that a positive one is a higher binding energy. Its initial-state part is the change in the depth of the shell's Kohn–Sham level without a hole, and its final-state part is the rest, which is negative where the hole is better screened. Satellites, multiplets and vibrations are left out.", "method": "Plane-wave PAW DFT in VASP 6.6.1, in r²SCAN, HSE06 and PBEsol, all on that one structure, with a cutoff of 450 eV, real-space projectors, Gaussian smearing of 0.05 eV, a shifted 2×2 mesh, and the Coulomb kernel cut off across the vacuum. The PAW files are Si_GW, H, Cl_GW, Al_GW and C. Each energy is the difference of two self-consistent total energies, with and without the hole (ΔSCF). The hole is spherical and has no spin, and the rest of the core is frozen. The runs have no spin. The electron leaves the slab. Our own classical correction turns the thin slab, with a hole in every cell, into a thick solid with one hole. It treats the hole as a charge in a layered dielectric (after Komsa and Pasquarello, Phys. Rev. Lett. 110, 095505, 2013), whose permittivity is the slab's own answer to a field in r²SCAN. With a hole the bands' fillings are held, with few or no empty bands, so VASP's warnings of too few bands and of their order are expected. The energy is minimised until a step gains under 3 meV, or for at most 16 steps (twice, if those still gain over 30), in PBEsol from the ground state's orbitals, and then in each other functional from the last one's. That aims at the state which grows out of the ground state, though where the hole pulls an empty level down, electrons can drift into it. HSE06 took one point of that mesh, plus r²SCAN's change from there to the whole mesh. Charges are Bader's, from critic2, and count the hole's own. They're only a rough guide to a shift, since a hole makes its atom's basin swell, and the border between two atoms of one element moves easily. So a species' gain of Bader electrons overstates what the hole draws from the slab, most of all where its atom is bonded to the surface. A bond here is a distance within about 0.4 Å of the sum of two covalent radii. For H that is 0.3 Å, so a line's fragment may be named without an H that bridges to the surface.", "scale": "The calculation gives only differences, so each functional is made to match one measured line of each element, which no shift depends on: Al 2p3/2 at 72.7 eV from the Fermi level in aluminium (as given by Preobrajenski et al., 2021), with HSE06 made to match r²SCAN on AlCl3 gas instead; C 1s at 290.84 eV in CH4 gas (as given by Wang and Chong, 2025); Si 2p3/2 at 107.1 eV in SiH4 gas (our estimate from the 107.3 eV that Ozaki et al., 2016 give for Si 2p, which we take for the doublet's centre); Cl 2p3/2 at 207.39 eV in HCl gas (as given by Beach, 1985). ", "known_errors": "Our lab check was on bare and ended faces of Si, Ge, diamond and SiC, small organic molecules on Si and Ge, and bare III–V faces. r²SCAN missed 31 measured shifts between two lines of one element in one sample by 0.12 eV on average, or 25% of their mean size (HSE06 by 0.12 eV and PBEsol by 0.14 eV), and by 0.6 at most, and had the right sign in 24 of the 25 of 0.2 eV or more. It missed 6 distances between lines of unlike elements by 0.17 eV on average, or 0.06% (HSE06 by 0.16 eV and PBEsol by 0.24 eV), and by 0.3 at most. In a change of those from one species or surface to another it missed by 0.23 eV, or 25% of the changes' mean size. That met our own marks. It had no case like this one, with such a species on this sort of substrate, so these values' errors may be larger. The scale of Al is set in a metallic crystal, and carries over to other materials less well. On such scales r²SCAN's binding energies of gases were off from measurements by -0.1 to +0.1 eV for Sn, -1.2 to -0.3 eV for Ti, -1.1 to -0.3 eV for Cr, +0.3 to +0.4 eV for Fe and +0.2 to +0.9 eV for Co (at most 0.3%), and no other element was tested. A distance between such a line and another element's has that error too, and shifts between like compounds should be surer. On the molecules by which we chose the PAW files, r²SCAN's shifts differed on average from those of all-electron PySCF, whose whole core relaxes, by 0.15 eV for Al (6%; 6 molecules; 0.09 eV in the final-state part alone), 0.05 eV for C (1%; 10 molecules; 0.03 eV in the final-state part alone), 0.18 eV for Si (7%; 6 molecules; 0.11 eV in the final-state part alone) and 0.09 eV for Cl (3%; 7 molecules; 0.03 eV in the final-state part alone). In tests on a few insulators and semiconductors, a line moved by 0.03 eV on average and 0.16 at most with the holes twice as far apart, at the same coverage (21 holes, in PBEsol); by 0.03 eV on average and 0.10 at most with a thicker slab (9 holes, in PBEsol); by 0.01 eV on average and 0.08 at most with a finer k-mesh (15 holes, in PBEsol); by 0.03 eV on average and 0.13 at most with a cutoff of 600 eV and exact projectors (9 holes, in r²SCAN). No shift of a surface species from a free molecule was checked against measurements, and such a one also has the error of the face's vacuum level. The lines are for this coverage, and include the field of the species in the other cells. In three PBEsol tests outside metals, a quarter of the coverage moved a line by 0.14 to 0.37 eV, or 14 to 27% of the species' change to the vacuum level. A line also depends on its structure: bonds 0.02 Å shorter moved one molecule's Hf 4f by 0.22 eV.", "substrate": {"about": "Its own lines are of a hole on one atom near the clean slab's middle, which is only 6 Å under its outermost atoms, moved by their initial-state shifts to the mean of that element's atoms there.", "binding_energy_eV": {"Si 2p3/2": {"r²SCAN": 105.07, "HSE06": 105.23, "PBEsol": 105.14}}, "electronic_permittivity_in_the_slab's_middle_in_r²SCAN": 11.0, "change_of_the_vacuum_level_from_the_clean_face's_in_r²SCAN_eV": -0.04}, "lines": [{"line": "Al 2p3/2", "atom": "Al1", "which_is": "Al in C2H6Al, bonded to 2 C, and to Cl of the surface", "atoms_like_it_with_itself": 1, "bond_lengths_ang": {"C": [1.94, 1.94], "surface Cl": [2.12]}, "height_over_the_clean_face's_outermost_heavy_atom_ang": 2.9, "binding_energy_eV": {"r²SCAN": 79.27, "HSE06": 79.27, "PBEsol": 79.12}, "shifts": [{"from": "free AlMe3's Al bonded to 3 C", "eV": {"r²SCAN": -0.07, "HSE06": -0.03, "PBEsol": -0.19}, "initial-state_part_in_r²SCAN_eV": 1.14, "final-state_part_in_r²SCAN_eV": -1.21}], "in_r²SCAN": {"bader_charge_without_and_with_the_hole_e": [2.27, 2.31], "species'_gain_of_bader_electrons_with_the_hole": 0.34, "correction_for_the_hole's_images_already_included_eV": 3.46}}, {"line": "C 1s", "atom": "C2", "which_is": "C in CH3, bonded to 3 H, and to Si of the surface", "atoms_like_it_with_itself": 1, "bond_lengths_ang": {"H": [1.09, 1.09, 1.09], "surface Si": [1.89]}, "height_over_the_clean_face's_outermost_heavy_atom_ang": -0.1, "binding_energy_eV": {"r²SCAN": 289.22, "HSE06": 289.27, "PBEsol": 289.16}, "shifts": [{"from": "free AlMe3's C bonded to 3 H and Al", "eV": {"r²SCAN": -0.23, "HSE06": -0.21, "PBEsol": -0.38}, "initial-state_part_in_r²SCAN_eV": 1.91, "final-state_part_in_r²SCAN_eV": -2.14}], "in_r²SCAN": {"bader_charge_without_and_with_the_hole_e": [-0.86, -1.47], "species'_gain_of_bader_electrons_with_the_hole": 0.32, "correction_for_the_hole's_images_already_included_eV": 2.84}}, {"line": "C 1s", "atom": "C3", "which_is": "C in C2H6Al, bonded to 3 H and Al", "atoms_like_it_with_itself": 2, "bond_lengths_ang": {"H": [1.09, 1.09, 1.1], "Al": [1.94]}, "height_over_the_clean_face's_outermost_heavy_atom_ang": 3.0, "binding_energy_eV": {"r²SCAN": 288.69, "HSE06": 288.74, "PBEsol": 288.74}, "shifts": [{"from": "free AlMe3's C bonded to 3 H and Al", "eV": {"r²SCAN": -0.76, "HSE06": -0.74, "PBEsol": -0.81}, "initial-state_part_in_r²SCAN_eV": 0.44, "final-state_part_in_r²SCAN_eV": -1.2}], "in_r²SCAN": {"bader_charge_without_and_with_the_hole_e": [-0.72, -1.38], "species'_gain_of_bader_electrons_with_the_hole": 0.14, "correction_for_the_hole's_images_already_included_eV": 3.48}}, {"line": "Si 2p3/2", "atom": "Si4", "which_is": "surface Si bonded to 3 Si, and to C of the species", "atoms_like_it_with_itself": 1, "bond_lengths_ang": {"Si": [2.35, 2.35, 2.35], "species C": [1.89]}, "height_over_the_clean_face's_outermost_heavy_atom_ang": -2.0, "binding_energy_eV": {"r²SCAN": 105.19, "HSE06": 105.33, "PBEsol": 105.22}, "shifts": [{"from": "the substrate's own line", "eV": {"r²SCAN": 0.12, "HSE06": 0.1, "PBEsol": 0.09}, "initial-state_part_in_r²SCAN_eV": -0.1, "final-state_part_in_r²SCAN_eV": 0.22}], "in_r²SCAN": {"bader_charge_without_and_with_the_hole_e": [0.93, -0.74], "correction_for_the_hole's_images_already_included_eV": 2.62}}, {"line": "Cl 2p3/2", "atom": "Cl5", "which_is": "surface Cl bonded to Al of the species", "atoms_like_it_with_itself": 1, "bond_lengths_ang": {"species Al": [2.12]}, "height_over_the_clean_face's_outermost_heavy_atom_ang": 3.0, "binding_energy_eV": {"r²SCAN": 204.22, "HSE06": 204.2, "PBEsol": 204.19}, "in_r²SCAN": {"bader_charge_without_and_with_the_hole_e": [-0.82, 0.01], "correction_for_the_hole's_images_already_included_eV": 3.5}}], "agreement_of_the_functionals": {"shifts_whose_sign_they_agree_on": 2, "shifts_whose_sign_they_disagree_on": 0, "other_shifts_within_0.1_eV_of_zero_in_one_or_more": 2, "their_mean_span": "0.11 eV, or 38% of the shifts' mean size"}, "clean_face's_top_atoms'_binding_energies_in_r²SCAN_eV": ["Cl bonded to Si, 0.0 Å deep: 204.47", "Si bonded to Cl and 3 Si, 2.1 Å deep: 105.86", "Si bonded to 4 Si, 2.8 Å deep: 104.90"], "structure": {"about": "In Å, with z along the outward normal. The atoms with lines are numbered, and the rest of the species and the slab's nearest atoms follow.", "cell_ang": [[11.531, 0.0, 0.0], [-5.766, 9.986, 0.0], [0.0, 0.0, 25.0]], "atoms": ["Al1 0.00 0.00 0.00", "C2 0.02 -0.01 -3.04", "C3 -1.22 1.51 0.07", "Si4 0.03 -0.01 -4.93", "Cl5 2.07 0.43 0.10", "H -0.02 1.02 -2.69", "H 0.94 -0.49 -2.68", "H -0.85 -0.57 -2.69", "C -0.50 -1.87 0.07", "H -0.31 -2.27 1.07", "H 0.08 -2.48 -0.62", "H -1.56 -2.03 -0.14", "H -2.11 1.34 -0.53", "H -1.56 1.66 1.10", "H -0.75 2.44 -0.25", "Si 0.03 -2.21 -5.78", "Si -1.87 1.09 -5.78", "Si 1.93 1.08 -5.78", "Cl 3.86 -0.01 -2.96", "Cl -1.88 -3.34 -2.95", "Cl -1.90 3.31 -2.96", "Cl 1.94 3.28 -2.94", "Cl -3.79 -0.01 -2.95", "Cl 1.95 -3.32 -2.95"]}, "run_times": ["the ground state of a slab in VASP, in PBEsol and then r²SCAN, with its answer to a field (85 atoms): 549 s on 16 vCPUs (AMD EPYC).", "the ground state of a slab in VASP, in PBEsol and then r²SCAN and then HSE06 (85 atoms): 664 s on 16 vCPUs (AMD EPYC).", "a core hole of a slab in VASP, in PBEsol and then r²SCAN, 5 runs (85 atoms): 284 to 571 s each on 16 vCPUs (AMD EPYC).", "a core hole of a slab in VASP, in PBEsol and then r²SCAN and then HSE06, 5 runs (85 atoms): 436 to 995 s each on 16 vCPUs (AMD EPYC, Intel Xeon)."]}